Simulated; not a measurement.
{"formula": "CdZnSeS", "space_group": "P3m1", "property": "lattice thermal conductivity", "of": {"temperature_K": 600}, "method": {"name": "the phonons' Boltzmann equation with three-phonon, four-phonon and isotope scattering, and wave-like tunnelling between branches, on forces from r²SCAN", "program": "The DFT code, phono3py 4.13 and FourPhonon 1.3, with our own scripts for the force constants", "known_error": "In our tests near 300 K, some in PBEsol, crystals that were too anharmonic for this method or had imaginary modes came out at 0.3 to 4 times the measured value."}, "notes": ["Cd and Zn are ordered here on sites with like surroundings, over which a real sample may mix them at random. The conductivity is the ordered model's. Scattering by disorder is left out, so the disordered alloy's may be several times lower, above all where it mixes unlike masses.", "Wavevectors q are in the reciprocal axes of the conventional cell.", "The remaining notes are on the crystal's structure and ground state.", "The gap in r²SCAN is typically 20 to 30% too narrow, by our tests."], "caution": "Some of these results are doubtful; see the notes after them.", "structure": {"cell": {"a": 4.074, "c": 6.691}, "sites": [["Cd", "1a", 0, 0, 0], ["Zn", "1b", "1/3", "2/3", 0.4852], ["Se", "1a", 0, 0, 0.6043], ["S", "1b", "1/3", "2/3", 0.1374]], "relaxed_in": "r²SCAN", "starting_structure": "a calculated one from the Open Quantum Materials Database"}, "values": {"conductivity_W_per_m_K": null}, "ground_state": {"method": "r²SCAN", "program": "dft", "energy_above_hull_meV_per_atom": 41, "magnetic_order": "none"}, "notes_on_the_results": {"notes": ["The conductivity isn't settled, since in displacements as large as thermal motion's at 600 K the cubic forces are 32.6% of the harmonic ones, and we trust force constants of the lattice at rest only up to 30%. Its phonons' widths are on average 3.2% of their frequencies. The fitted force constants give no imaginary phonon.", "The solution itself came to 4.24 W/(m K), as a mean over directions. That and the figures below may be far off, and count as no values. In our tests, crystals that were too anharmonic mostly came out at 0.4 to 0.9 times their measured conductivities, but CuI at 4 times. The force constants were fitted to the forces in 150 randomly displaced supercells, with Born charges found by perturbation theory with r²SCAN.", "By direction, the solution came to 4.31 W/(m K) in the plane of a and b, and 4.11 along c.", "The heat capacity is 1.69 MJ/(m³ K). In displacements as large as classical thermal motion's, the cubic forces are 33% of the harmonic ones. The strongest bonds set that figure, which says little of a loosely held atom. Over all the modes, most of which carry little heat, the phonons' widths are on average 3.2% of their frequencies, and would be 1.5% without four-phonon scattering. Four-phonon collisions make 35% of the scattering of those that carry the heat.", "Half of the heat is carried by phonons below 38 cm⁻¹, and nine tenths below 86, in a spectrum that reaches 330 and whose widest gap runs from 212 to 249. Half is carried by free paths of over 45 nm, in modes that hold 0.97% of the heat capacity. Half is carried by phonons that are faster than 1.9 km/s, and half by those that live longer than 22 ps. These medians follow whichever modes still carry the heat, so more scattering can raise them.", "By frequency, in steps of 20 cm⁻¹ from zero, the shares of the heat are 22, 30, 22, 13, 6 and 2%, with 5% above 120. By branch, counted from the lowest at each wavevector, the first 6 carry 24, 30, 21, 7, 15 and 1%, and the other 6 together 2%.", "These are the 8 modes with the largest shares of the heat on this mesh of 3,971 wavevectors, each with its number of equivalent wavevectors, its frequency, speed and lifetime, and their joint share: branch 3 at q = (1/19, 0, 0), ×6, 21 cm⁻¹, 4.2 km/s, 84 ps, 4.3%; branch 2 at q = (1/19, 0, 0), ×6, 10 cm⁻¹, 2.0 km/s, 260 ps, 3.0%; branch 2 at q = (0, 1/19, 1/11), ×6, 15 cm⁻¹, 2.6 km/s, 170 ps, 2.9%; branch 3 at q = (0, 1/19, 1/11), ×6, 29 cm⁻¹, 4.2 km/s, 64 ps, 2.8%; branch 1 at q = (1/19, 0, 0), ×6, 9 cm⁻¹, 1.9 km/s, 200 ps, 2.2%; branch 2 at q = (0, 0, 1/11), ×2, 9 cm⁻¹, 1.9 km/s, 590 ps, 1.9%; branch 1 at q = (0, 0, 1/11), ×2, 9 cm⁻¹, 1.9 km/s, 590 ps, 1.9%; branch 1 at q = (1/19, 0, 1/11), ×6, 14 cm⁻¹, 2.0 km/s, 180 ps, 1.7%. The modes nearest Γ also stand for the longer waves that the mesh misses, so their shares, and those of the lowest frequencies, depend on the mesh. The four-phonon rates are sampled at random, so the lifetime and share of a mode that is scattered mostly that way can be far off.", "It would be 66% higher without four-phonon scattering, 1% higher with one isotope of each element, and 2% lower by relaxation times, which treat every collision as resisting the flow. Tunnelling between modes gives 2% of it, or 0.08 W/(m K), which is left out of the shares of the heat above. Our own correction for the longest sound waves, which phono3py's mesh samples poorly, gives 11% of the conductivity. In grains of 100 nm, whose walls scatter every phonon, it is 2.58 W/(m K), or 61% as much. That includes 0.08 W/(m K) of tunnelling, which was calculated again with the walls' scattering added to the modes' widths. Of the heat in those grains, tunnelling aside, half is carried below 52 cm⁻¹ and nine tenths below 103, and the lowest three branches carry 64%. With tunnelling, the conductivity within such a grain is 2.81 W/(m K) along a, 2.81 along b and 2.11 along c.", "By the fitted force constants, the lowest optical mode at Γ is 48 cm⁻¹, moving the atoms mostly perpendicular to c, with 43% of its kinetic energy on Cd, 25% on Se and 25% on Zn; and the lowest mode of the waves that double the cell, at A, is 33 cm⁻¹, moving the atoms mostly perpendicular to c, with 40% of its kinetic energy on Cd, 25% on Se and 24% on Zn. Under 40 cm⁻¹ the fit can be off by tens of cm⁻¹, and can hide a weak instability. A mode can be low because its atoms are heavy, so these shares needn't show which atom is held most loosely.", "A separate calculation of its harmonic spectrum, by frozen waves, found no imaginary mode at its own wavevectors."]}, "run_times": {"this_property": ["Drawing of randomly displaced supercells: 1 s on 4 vCPUs (Intel Xeon).", "r²SCAN single point, 24 runs: from 12 s (32 atoms, 12 k-points) to 42 s (32 atoms, 36 k-points) on 16 vCPUs (AMD EPYC), summing to 7.5 min.", "r²SCAN single point, 130 runs: from 13 s (16 atoms, 16 k-points) to 40 s (28 atoms, 12 k-points) on 4 vCPUs (AMD EPYC), summing to 57 min.", "r²SCAN DFPT permittivity and Born charges with their ground state (4 atoms, 196 k-points, further k-points of its own for the field's response): 43 s on 4 vCPUs (AMD EPYC).", "phono3py and FourPhonon, phonon Boltzmann transport with three-phonon scattering and randomly sampled four-phonon processes, after a fit of force constants to given forces (4 atoms, 3,971 three-phonon q-points): 4.4 min on 16 vCPUs (AMD EPYC).", "Together these used 7.0 vCPU-hours."]}}